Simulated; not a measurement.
{"molecule": "C2H5I", "what": "The cross section and rate for the ionisation of iodoethane by electrons, with its polarisability, in the gas", "formula": "C2H5I", "smiles": "CCI", "about": "Each species is calculated as one molecule in vacuum, in its lowest form found. Molecules are chosen to fill series, and some have never been made.", "series": ["The ions of ethyl halides, in the gas"], "method": {"structure": "The lowest form found of the neutral, a singlet, from starts that the learned potential OrbMol-v2 proposed. It was relaxed in ωB97X-D3(BJ), in PySCF.", "cross_section": "The binary-encounter-Bethe (BEB) model of Kim and Rudd (Phys. Rev. A 50, 3954), a formula with no fitted constant, on the binding and kinetic energies of Hartree–Fock orbitals from PySCF 2.15.1. Those are in def2-TZVP. The level with the largest share (93%) of the orbital that ωB97X-D3(BJ)'s ion lacks is moved to ωB97M-V's vertical ionisation energy, as is any that lies above that, and the others keep Hartree–Fock's energies, which are often too deep. The rates depend strongly on those levels, so they're rougher than the peak. It's the total over all the ions that a collision gives, but leaves out excitation followed by autoionisation. Orbitals of like energies are listed together. Atoms beyond Ne have that basis uncontracted, and SBKJC core potentials, after Huo and Kim (Chem. Phys. Lett. 319, 576). Ionisation from those cores is left out.", "on_G₀W₀'s_levels": "The same sum, on ωB97X-D3(BJ)'s orbitals in that basis, with their binding energies from PySCF's G₀W₀ (density-fitted, by analytic continuation), and with no level moved. Each estimates a band of the photoelectron spectrum, without spin–orbit coupling, though beyond about 20 eV a real band often breaks up into satellites. Levels that DFT puts deeper than 40 eV only keep DFT's energies, and are marked so. A level's make-up is Löwdin's, in the free atoms' orbitals.", "dipole_and_polarisability": "ωB97M-V without its VV10 term, in PySCF, with all electrons in x2c-TZVPPall and diffuse functions. The polarisability is the electronic part alone, from the dipole in small static fields."}, "checks_against_measurements": ["On 13 measured peak cross sections of main-group molecules (etchants, CO2 and halides of Si, Ga, Ge and Sn), BEB on Hartree–Fock's levels is off by a mean of 1.54 Å² (20.6%), and it misses the limits that were set beforehand (20% in values, 50% in their differences, and 85% of those with the right sign). Its mean signed error is -9.8%, and its largest is 3.71 Å². Its differences between related molecules are 38% off, and 10 of the 11 that are clearly not zero have the right sign. On those 13, BEB on G₀W₀'s levels is off by 22.7%, and misses the limits too. On 7 more (alcohols, oxides of nitrogen and C2H2), which are too few to judge, the two are off by 12.5% and 20.6%, or 16.1% and 19.5% with a rough value for SiMe4.", "The rates, and the cross sections away from the peak, aren't checked.", "On 240 measured photoelectron bands up to 20 eV, of 50 small closed-shell molecules with no metal (matched in order), G₀W₀ is off by a mean of 0.24 eV (1.6%) and at most 1.0 eV, which passes the limit of 3% that was set beforehand. On 58 measured first bands of closed shells, many with heavy atoms, G₀W₀ is off by a mean of 0.15 eV (1.3%) and at most 0.5 eV, which passes the limit of 3% that was set beforehand. Radicals' aren't checked.", "On 16 measured polarisabilities (of hydrides, halides, three metallocenes and OsO4), ωB97M-V is off by a mean of 0.31 Å³ (3.6%), which passes the limit of 6% that was set beforehand, as do its trends. It had no case like this one, so this counts as unchecked."], "vertical_ionisation_energy_eV": {"ωB97M-V": 9.21, "PBE0-D3(BJ)": 9.2, "r²SCAN-D4": 9.18, "B2GP-PLYP-D3(BJ)": 9.21, "CCSD(T)": 9.27}, "Hartree–Fock_orbitals_[binding_eV,kinetic_eV,electrons]": [[9.7, 14.3, 4, "moved to the ionisation energy"], [12.0, 22.4, 2], [14.3, 28.1, 2], [15.0, 31.3, 2], [16.2, 25.3, 2], [17.5, 24.5, 2], [22.1, 24.4, 2], [24.7, 23.1, 2], [28.9, 32.5, 2], [306.4, 436.0, 4]], "BEB_cross_section_Å²": {"10 eV": 0.389, "12 eV": 1.37, "15 eV": 2.95, "20 eV": 5.5, "30 eV": 8.75, "50 eV": 11.0, "70 eV": 11.1, "100 eV": 10.4, "200 eV": 7.78, "500 eV": 4.38, "1000 eV": 2.61}, "its_peak": {"eV": 62, "Å²": 11.1}, "BEB_rate_coefficient_for_Maxwellian_electrons_m³_per_s": {"kT = 2 eV": {"value": 6.3e-16, "with_the_methods'_highest_and_lowest_ionisation_energies": [6e-16, 6.4e-16]}, "kT = 3 eV": {"value": 4.1e-15, "with_the_methods'_highest_and_lowest_ionisation_energies": [4e-15, 4.1e-15]}, "kT = 5 eV": {"value": 2.2e-14, "with_the_methods'_highest_and_lowest_ionisation_energies": [2.1e-14, 2.2e-14]}, "kT = 10 eV": {"value": 9.4e-14, "with_the_methods'_highest_and_lowest_ionisation_energies": [9.3e-14, 9.4e-14]}}, "on_G₀W₀'s_levels": {"G₀W₀_levels_[binding_eV,kinetic_eV,electrons,make-up]": [[9.6, 14.8, 4, "96% I 5p"], [11.8, 23.7, 2, "43% I 5p, 38% C 2p"], [13.5, 28.5, 2, "53% C 2p, 44% H 1s"], [14.0, 31.8, 2, "73% C 2p, 20% H 1s"], [15.2, 25.2, 2, "61% C 2p, 25% H 1s"], [16.3, 24.7, 2, "65% C 2p, 29% H 1s"], [20.0, 28.9, 2, "27% H 1s, 26% C 2s"], [21.9, 21.3, 2, "51% I 5s"], [25.2, 31.7, 2, "56% C 2s, 25% H 1s"], [280.3, 435.5, 4, "99% C 1s", "DFT's"]], "BEB_cross_section_Å²": {"10 eV": 0.192, "12 eV": 1.11, "15 eV": 2.73, "20 eV": 5.46, "30 eV": 9.03, "50 eV": 11.4, "70 eV": 11.5, "100 eV": 10.8, "200 eV": 8.11, "500 eV": 4.56, "1000 eV": 2.72}, "its_peak": {"eV": 62, "Å²": 11.6}, "BEB_rate_coefficient_for_Maxwellian_electrons_m³_per_s": {"kT = 2 eV": 5.2e-16, "kT = 3 eV": 3.7e-15, "kT = 5 eV": 2.1e-14, "kT = 10 eV": 9.4e-14}, "agreement": "Its first level, at 9.55 eV, is within 1% of ωB97M-V's vertical ionisation energy without its spin–orbit shift. Its peak is 4% above that on Hartree–Fock's levels, and its rate at kT = 3 eV is 11% below theirs."}, "in_ωB97M-V": {"dipole_moment_D": 1.98, "mean_polarisability_Å³": 9.26}, "atoms_in_ωB97X-D3(BJ)_Å": "C 0.000 0.000 0.000; C 1.345 -0.656 -0.242; I 2.956 0.665 0.226; H -0.802 -0.702 -0.249; H -0.113 0.293 1.045; H -0.120 0.892 -0.618; H 1.490 -0.933 -1.284; H 1.497 -1.532 0.384", "run_times": ["ωB97X-D3(BJ) relaxations of a neutral species, with its vibrations, and its single points in four functionals and with spin–orbit coupling, and its ions at that structure, its Hartree–Fock orbitals and its dipole in small fields, in PySCF (8 atoms): 269 s on 4 vCPUs (AMD EPYC).", "ωB97X-D3(BJ) single points of a neutral and its cation, with the neutral's Hartree–Fock orbitals and G0W0 levels, in PySCF (8 atoms): 30 s on 4 vCPUs (AMD EPYC)."]}